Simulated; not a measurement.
{"formula": "LiAuBr2", "space_group": "R-3m", "property": "refractive index and optical absorption", "method": {"name": "r²SCAN+rVV10 by independent particles, moved to HSE06's gap, without excitons, local fields, phonons or spin–orbit coupling", "program": "dft", "known_error": "In our tests on 54 crystals with direct gaps over 1.2 eV, it missed the refractive index measured below the gap by 3% on average, while Abbe numbers were about a quarter too high, and absorption near the edge was often only half the measured."}, "notes": ["If p, d or f levels of Au form a band edge, spin–orbit coupling mixes them, which can brighten a weak or forbidden transition, though not one that parity forbids, and can shrink the spread between polarisations.", "The onsets share the error of HSE06's gap. In our tests on 150 semiconductors to which it gave 1 to 4 eV, HSE06 missed the measured gap by 0.3 eV on average, and was up to about 1 eV too narrow in ionic ones.", "The remaining notes are on the crystal's structure and ground state.", "In our tests on compounds of Rh, Ir, Pd, Pt or Au with oxygen or a halogen, the gap in r²SCAN+rVV10 was typically 30 to 50% narrower than HSE06's, which may itself be too wide.", "With spin–orbit coupling a gap in r²SCAN+rVV10 is usually too narrow, so it needn't be nearer the real one than the gap without."], "caution": "Some of these results are doubtful; see the notes after them.", "structure": {"cell": {"a": 3.886, "c": 23.036}, "sites": [["Li", "3a", 0, 0, 0], ["Au", "3b", 0, 0, 0.5], ["Br", "6c", 0, 0, 0.3955]], "relaxed_in": "r²SCAN+rVV10", "starting_structure": "a calculated one from the Alexandria database"}, "values": {"refractive_index_at_long_wavelengths": 2.01, "electronic_permittivity": 4.05, "refractive_index_at_589_nm": 2.07, "refractive_index_at_589_nm_by_polarisation": {"across c": 1.95, "along c": 2.29}, "birefringence_at_long_wavelengths": 0.316, "birefringence_at_589_nm": 0.341, "abbe_number": 23, "onset_of_direct_absorption_at_1_per_μm_eV": 4.32, "onset_above_band_gap_eV": 0.69, "onset_of_direct_absorption_at_10_per_μm_eV": 4.88, "direct_absorption_at_589_nm_per_μm": 0, "efficiency_of_an_ideal_solar_cell_0.5_μm_thick_by_direct_absorption_percent": 0.0}, "ground_state": {"method": "r²SCAN+rVV10", "program": "dft", "energy_above_hull_meV_per_atom": 85, "magnetic_order": "none"}, "notes_on_the_results": {"notes": ["Every transition is moved up by 0.88 eV, which makes the least direct gap 3.88 eV, as in HSE06. The band gap in HSE06 is 3.63 eV, and without phonons nothing is absorbed between the two.", "The transition across r²SCAN+rVV10's least direct gap, at Γ, is forbidden or nearly so: its Kane energy 2|p|²/m is under 0.01 eV. The first transition at that point whose mean Kane energy is 1 eV or more lies 1.89 eV higher.", "Direct absorption that is under 1 per μm, but can still matter in a thick piece, begins at the least direct gap of 3.88 eV.", "Some polarisation reaches 1 per μm at 4.22 eV, and at 4.48 eV all of them do, a spread of 0.26 eV. By axis, it is first reached at 4.22 eV across c and 4.48 eV along c.", "Up to 11 eV, the mean ε₂, smoothed by 0.1 eV, has peaks of 6.2 at 5.6 eV and 5.2 at 10.3 eV.", "Spin–orbit coupling, which is left out, narrows the least direct gap by 0.26 eV, and may move the onsets by as much."]}, "run_times": {"this_property": ["HSE06 single point with band energies (4 atoms, 100 k-points, bands at 5 k-points): 9 s on 16 vCPUs (Intel Xeon).", "r²SCAN+rVV10 single point with independent-particle optics (4 atoms, 196 k-points, 38 bands, k·p interpolation between the k-points): 25 s on 4 vCPUs (Intel Xeon).", "r²SCAN+rVV10 single point with independent-particle optics (4 atoms, 196 k-points, 1 k-point for the optics, 9 empty bands): 11 s on 4 vCPUs (Intel Xeon).", "Together these used 4.8 vCPU-minutes."]}}